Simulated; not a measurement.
{"material": "amorphous Hf₇₆La₁₆Si₈ oxynitride with 44% N", "nominal_atomic_percent": {"Hf": 29.53, "La": 6.22, "N": 26.9, "O": 34.24, "Si": 3.11}, "how_its_cells_were_made": "The learned potential PET-MAD-S 1.6 cooled 6 melts of about 100 atoms (starting temperature 4300 to 4500 K) at 94 to 99 K/ps, with its pressure corrected to DFT's, to 45% of their starting temperature, and then to 300 K in a few ps. VASP, in r²SCAN+rVV10 without spin, then relaxed each glass's atoms and volume at 0 K. Springs kept the hot anions from pairing. So fast a quench leaves more disorder than a real glass has, and the composition may really crystallise or unmix.", "cell": "Number 4 of 6. One cell's values scatter about the glass's.", "atoms_in_the_cell": {"Hf": 29, "La": 6, "N": 26, "O": 34, "Si": 3}, "structure": {"method": "A learned potential's quench, last relaxed in r²SCAN+rVV10 by our DFT code.", "cubic_cell_side_angstrom": 11.006, "positions_angstrom": {"Hf": [[5.26, 10.89, 3.51], [9.26, 6.67, 4.92], [10.59, 2.16, 8.5], [0.46, 4.03, 3.32], [6.08, 5.63, 4.92], [2.16, 0.0, 7.22], [9.1, 10.51, 10.49], [7.99, 4.45, 8.31], [1.33, 8.75, 4.4], [4.1, 9.2, 8.9], [0.24, 1.24, 1.3], [4.41, 8.72, 5.42], [5.9, 10.38, 0.34], [0.95, 8.32, 9.43], [6.3, 2.73, 2.44], [5.85, 4.61, 10.78], [0.07, 7.46, 1.5], [3.3, 6.83, 10.83], [3.11, 2.37, 2.14], [4.28, 2.82, 5.59], [8.17, 5.41, 2.21], [2.92, 9.46, 1.81], [0.53, 1.17, 4.96], [2.76, 0.74, 10.27], [8.56, 7.38, 10.85], [3.0, 6.08, 3.54], [5.51, 7.7, 1.91], [6.77, 7.25, 7.82], [8.41, 2.57, 10.81]], "La": [[6.61, 1.0, 8.36], [9.79, 9.82, 6.66], [2.89, 6.03, 7.07], [8.53, 9.88, 3.14], [8.16, 2.57, 5.2], [0.56, 4.49, 10.75]], "N": [[2.44, 1.89, 6.07], [3.02, 7.49, 8.87], [1.99, 1.75, 8.73], [6.77, 4.08, 3.78], [3.41, 7.27, 1.89], [10.22, 8.64, 10.64], [6.9, 3.21, 9.54], [1.25, 6.76, 10.87], [9.9, 5.46, 6.6], [1.2, 1.85, 3.14], [8.45, 7.69, 6.58], [0.89, 3.86, 7.69], [7.39, 0.78, 10.86], [8.65, 6.48, 8.92], [3.85, 9.93, 6.95], [1.12, 10.32, 5.58], [1.05, 8.95, 2.41], [6.25, 9.6, 2.23], [2.07, 10.1, 9.19], [4.46, 8.77, 0.12], [0.06, 7.83, 7.73], [7.57, 3.7, 1.2], [6.68, 6.31, 0.92], [2.65, 7.39, 5.12], [10.3, 1.34, 10.36], [3.51, 9.75, 3.74]], "O": [[2.53, 4.16, 2.79], [10.62, 3.29, 1.56], [4.78, 3.29, 1.25], [9.61, 4.98, 3.69], [4.68, 0.24, 9.7], [6.05, 9.84, 4.98], [1.28, 4.96, 5.2], [4.47, 1.95, 3.71], [10.99, 0.84, 7.12], [9.08, 7.71, 2.05], [10.31, 8.3, 4.59], [1.73, 10.93, 0.83], [0.9, 6.02, 2.75], [9.71, 10.99, 1.57], [9.62, 3.82, 9.53], [5.96, 2.04, 6.26], [7.55, 6.69, 3.91], [3.67, 3.72, 7.43], [4.18, 4.77, 4.97], [5.25, 7.05, 6.44], [3.9, 5.02, 10.49], [6.24, 5.71, 9.05], [10.66, 3.12, 5.26], [2.02, 2.4, 0.44], [8.67, 10.74, 8.52], [5.0, 6.98, 3.78], [7.53, 9.11, 10.91], [4.29, 0.43, 1.48], [8.72, 2.56, 7.49], [7.13, 4.98, 6.52], [9.57, 0.51, 4.75], [7.06, 1.11, 3.36], [9.65, 5.76, 0.71], [6.11, 8.92, 8.53]], "Si": [[9.68, 6.87, 7.61], [0.16, 4.4, 6.25], [2.28, 2.85, 7.52]]}}, "density": {"method": "The volume that VASP's r²SCAN+rVV10 gave after the learned potential's quench.", "known_error": "It was 4% from the measured density (root mean square) in 45 oxide glasses and dense films.", "g_per_cm3": 8.72}, "thermal_conductivity": {"method": "Calculated by the harmonic theory of Allen and Feldman, in r²SCAN+rVV10 without spin, by our plane-wave PAW DFT code. That relaxed the cell's atoms again at its volume, to 0.003 eV/Å, and found its force constants by perturbation theory, at 500 eV and Γ. They were interpolated to 4×4×4 wavevectors, with the long-ranged forces of the Born charges. A mode's diffusivity sums its couplings to the others by the heat flux, and we gave that sum's delta function a Gaussian's standard deviation of 1.1 meV, which is four spacings of the lower half of the modes. The modes have Bose–Einstein statistics, and the structure is frozen at every temperature. Anharmonicity, the long free paths of sound waves, any electrons' heat and a film's interfaces are left out.", "known_error": "It usually reads low, and it failed its check on films. For about 55 bulk oxide glasses at room temperature, it gave a median 0.8 of the measured value, and 0.65 to 1.1 for eight in ten. About a quarter of those were measured as diffusivities, which we multiplied by our own heat capacities. For 19 oxide and nitride films the median was 0.8 too, but that range was 0.5 to 1.6, and it predicted the changes between one laboratory's films no better than assuming none. In–Zn and In–Ga–Zn oxides read 0.45 to 0.75, and no oxide of Hf or Zr could be checked. Other temperatures are nearly unchecked, and the cold values can be much lower still, as Si₃N₄'s was at 100 K.", "at_300_k_w_per_m_k": 0.717, "along_x_y_and_z_at_300_k_w_per_m_k": [0.685, 0.718, 0.747], "by_temperature_w_per_m_k": {"100 K": 0.376, "150 K": 0.501, "200 K": 0.595, "250 K": 0.666, "300 K": 0.717, "400 K": 0.781, "500 K": 0.818, "600 K": 0.84}}, "dielectric_response": {"method": "Perturbation theory in r²SCAN+rVV10 by our DFT code, on a shifted 2×2×2 mesh, with the ions' part from the harmonic modes at Γ. One soft mode can dominate that part in a cell.", "known_error": "These weren't themselves checked against measurements. In 356 oxide cells both constants were a median 2% above those of a method in VASP, whose static constant erred by about 25% against measured oxides. That one was 1.6 to 1.8 times too high for five of nine films with much La or Zr, and only 0.4 to 0.6 of the four highest measured constants, those of Nb₂O₅, SrTa₂O₆, LaLuO₃ and a bismuth borate.", "electronic_dielectric_constant": 5.31, "static_dielectric_constant": 21.5, "mean_born_charges_e": {"Hf": 4.67, "La": 4.42, "N": -3.11, "O": -2.65, "Si": 3.06}}, "run_times": ["r²SCAN+rVV10 relaxation, perturbation theory with a field and Allen–Feldman sums in our DFT code (98 atoms): 1,182 s on 16 vCPUs (AMD EPYC)."]}